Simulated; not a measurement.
{"formula": "CdGaSbS", "space_group": "R3m", "property": "point defect", "of": {"defect": "Ni on Ga's site"}, "method": {"name": "r²SCAN+rVV10 supercell at one k-point, searched from several starting structures in PBEsol, corrected for its size, and set against HSE06's band edges", "program": "VASP 6.6.1, with our DFT code for the band edges and the permittivity, and pydefect 0.10.1 for the correction", "known_error": "Twenty-nine levels of Ti to Cu, nearly all in tetrahedral semiconductors, were 0.2 eV from measured ones on average, but both in gaps of over 3.5 eV were 0.8 too high; formation energies were 0.5 eV off for Schottky and Frenkel pairs, nearly all in halides, and a like calculation of neutral oxygen vacancies was 0.8 eV off."}, "notes": ["Charges from +1 to −3 were calculated, in a supercell of 48 atoms whose images lie 11.2 Å apart. There, at one mean-value k-point, away from Γ, VASP relaxed 24 defect structures with PBEsol, and then, with r²SCAN+rVV10, the best at each charge that the defect held. A relaxation stops, often at its first step in the second functional, once it is predicted to gain under 4 meV more in the first or 8 meV in the second, and that gain is counted. One that runs out of steps may have up to 50 meV left. The size correction (after Kumagai and Oba) uses a static permittivity of 11.7 to 12.4 by axis.", "Only the nearest neighbours are listed, so longer bonds may be left out.", "The remaining notes are on the crystal's structure and ground state.", "Without spin–orbit coupling, a narrow gap in r²SCAN+rVV10 of a compound of Sb, Te, Hg or Tl can be too wide as well as too narrow.", "With spin–orbit coupling a gap in r²SCAN+rVV10 is usually too narrow, so it needn't be nearer the real one than the gap without."], "caution": "Some of these results are doubtful; see the notes after them.", "structure": {"cell": {"a": 4.239, "c": 20.65}, "sites": [["Cd", "3a", 0, 0, 0], ["Ga", "3a", 0, 0, 0.489], ["Sb", "3a", 0, 0, 0.8655], ["S", "3a", 0, 0, 0.3762]], "relaxed_in": "r²SCAN+rVV10", "starting_structure": "a calculated one, made by putting other elements into a structure from the Materials Project or the Crystallography Open Database and relaxing it with the learned potential PET-OMat"}, "values": {"host_band_gap_eV": 0.91, "stable_charges": [0, -1], "transition_levels": [{"charges": "0/-1", "above_valence_band_eV": 0.2, "below_conduction_band_eV": 0.71}], "formation_energy_with_fermi_level_at_valence_band_top_eV": {"0": 1.84, "-1": 2.04, "-2": 3.14}, "formation_energy_with_fermi_level_in_mid_gap_eV": 1.59, "growth_for_these_energies": {"favours_the_defect": "most", "chemical_potentials_from_elements_at_0_K_eV": {"Ni": -0.53, "Ga": -0.37}, "in_equilibrium_with": ["the phases into which the crystal would decompose, in its place", "solid GaSb from the Materials Project", "solid Ni₂Ga₃ from the Materials Project", "solid NiSb₂ from the Materials Project"]}, "unpaired_electrons": {"0": null, "-1": 2}}, "ground_state": {"method": "r²SCAN+rVV10", "program": "our DFT code", "energy_above_hull_meV_per_atom": 14, "magnetic_order": "none"}, "repeats": [{"of": "the study of a defect", "report": ["Where the record gives no value, any figure that this repeat has for it isn't a value either.", "With r²SCAN+rVV10, our DFT code recomputed the charge states that are stable or nearly so, on VASP's structures, with its own PAW files and elemental energies. The conditions of growth, the permittivity and HSE06's shift of the band edges weren't recomputed. Our DFT code's orbitals weren't examined, so VASP's runs decide which states count, and which of them move with a band edge. VASP's values are in brackets. Counting from the valence-band top, it has (0/−1) at 0.20 eV (0.20 eV). The defect's formation energy in mid-gap is 1.64 eV (1.59 eV), and its emission peaks at 0.55 eV (0.56 eV). The band is 0.21 eV wide (0.21 eV) at 300 K, but that keeps the phonons' energy from VASP's forces. The light is that of the transition that was picked from VASP's levels, and its relaxation is 0.15 eV (0.15 eV).", "VASP finds no donor level, and the states that our DFT code repeated give none.", "The light's figures are only for information in both codes.", "The repeat doesn't remove any doubt that the notes give."], "run_times": {"this_calculation": ["Our DFT code, r²SCAN+rVV10 single point, 5 runs (48 atoms, 1 k-point): from 41 s to 84 s (spin-polarised) on 4 vCPUs (Intel Xeon), summing to 5.1 min.", "pydefect, finite-size charge corrections, 3 runs: 2 s each on 4 vCPUs, summing to 6 s.", "Our DFT code, r²SCAN+rVV10 single point with band energies, 2 runs (4 atoms, 196 k-points): 9 s (bands at 4 k-points) and 11 s (bands at 26 k-points) on 4 vCPUs (Intel Xeon).", "Together these used 22 vCPU-minutes."]}}], "notes_on_the_results": {"notes": ["Aligned by the mean electrostatic potential, HSE06's valence-band top lies 0.17 eV below r²SCAN+rVV10's, and its conduction-band bottom 0.24 eV above r²SCAN+rVV10's, whose gap is 0.50 eV with the supercell's settings. These values leave out spin–orbit coupling, which narrows the ground state's gap by 0.20 eV. Unless it is said below, a deep level stays put while those edges move, so its depth changes by that edge's shift.", "At a charge of 0 the hole has a wide orbital made of the band's own states, so that hole's energy is counted from the valence-band top, and moves with it from r²SCAN to HSE06.", "At a charge of −1, with two unpaired electrons and 72% of the atoms' spin on one Ni, it has 1 S at 2.17 Å and 3 Sb at 2.53 Å, where Ga had 1 S at 2.33 Å and 3 Sb at 2.60 Å, and lies 0.3 Å off the site. At a charge of 0, with one unpaired electron and 78% of the atoms' spin on one Ni, it has 1 S at 2.15 Å and 3 Sb at 2.52 Å, where Ga had 1 S at 2.33 Å and 3 Sb at 2.60 Å, and lies 0.4 Å off the site.", "These energies put the crystal 14 meV per atom above its competing phases of other formulas, which is within the functional's error, so it is taken as level with them, which narrows the chemical potentials' range or fixes them.", "The following capture's numbers are only for information, and aren't settled, since a carrier has a wide orbital, which so small a cell confines. At a charge of 0 the defect can capture an electron from the conduction-band bottom, which frees 0.71 eV. The atoms then move, by 2.9 amu^½ Å in mass-weighted distance, and give 0.15 eV to phonons, so the emission peaks at 0.56 eV. Of that relaxation, 0.03 eV is the correction for the cell's size, mostly for the ions' polarisation beyond it. The motion and its forces are only those within the cell. By the forces that set off that motion, the phonons' mean energy is 23 meV, and so the Huang–Rhys factor is 6.5. That makes the band 0.14 eV wide at half its height in the cold, and 0.21 eV at 300 K. The two states' parabolas cross 0.52 eV up, which is the classical barrier to capture without light. Any error in HSE06's gap passes into these energies.", "Where Ni has a partly filled d or f shell, its levels are less sure, since r²SCAN misplaces such a shell. The spin isn't settled, since with three unpaired electrons the charge of 0 lies only about 0.09 eV higher than with one.", "With the Fermi level at the valence-band top, the formation energy is 2.24 eV at a charge of +1 and 4.94 eV at −3. By these runs those charges are never stable, and in a larger cell the defect may not keep them."]}, "run_times": {"this_property": ["Our DFT code, r²SCAN single point, 2 runs (4 atoms): 6 s (108 k-points) and 8 s (392 k-points) on 4 vCPUs (AMD EPYC).", "Our DFT code, r²SCAN single point with band energies, 4 runs (4 atoms): from 5 s (196 k-points, bands at 4 k-points) to 13 s (242 k-points, bands at 150 k-points) on 4 vCPUs (AMD EPYC), summing to 32 s.", "Our DFT code, HSE06 single point with band energies (4 atoms, 196 k-points, bands at 1 k-point): 36 s on 16 vCPUs (AMD EPYC).", "Our DFT code, r²SCAN DFPT Γ-point phonons, permittivity and Born charges with their ground state (4 atoms, 392 k-points, further k-points of its own for the field's response): 1.7 min on 4 vCPUs (AMD EPYC).", "pydefect, finite-size charge corrections, 27 runs: 1 to 2 s each on 4 vCPUs (AMD EPYC), summing to 50 s.", "Its runs, timed or not, include those on the perfect crystal, and any on an element, but not those behind its hull of competing phases."]}}